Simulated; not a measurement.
{"material": "amorphous Ta₆₂Hf₁₇Ge₁₁Si₁₀ oxide", "nominal_atomic_percent": {"Ge": 3.32, "Hf": 5.14, "O": 69.79, "Si": 3.02, "Ta": 18.73}, "how_its_cells_were_made": "The learned potential PET-MAD-S 1.6 cooled 6 melts of about 98 atoms (starting temperature 4100 to 4400 K) at 89 to 98 K/ps, with its pressure corrected to DFT's, to 45% of their starting temperature, and then to 300 K in a few ps. VASP, in r²SCAN+rVV10 without spin, then relaxed each glass's atoms and volume at 0 K. Springs kept the hot anions from pairing. So fast a quench leaves more disorder than a real glass has, and the composition may really crystallise or unmix.", "cell": "Number 4 of 6. One cell's values scatter about the glass's.", "atoms_in_the_cell": {"Ge": 3, "Hf": 5, "O": 72, "Si": 3, "Ta": 20}, "structure": {"method": "A learned potential's quench, last relaxed in r²SCAN+rVV10 by our DFT code.", "cubic_cell_side_angstrom": 11.312, "positions_angstrom": {"Ge": [[5.07, 10.94, 10.58], [4.12, 0.16, 7.76], [9.93, 9.77, 1.76]], "Hf": [[3.89, 6.07, 3.41], [7.2, 0.68, 1.32], [3.68, 3.54, 8.29], [1.59, 4.53, 11.26], [6.94, 6.18, 10.08]], "O": [[11.31, 8.8, 9.74], [3.19, 8.0, 0.47], [5.32, 1.03, 6.9], [9.93, 4.39, 7.48], [2.69, 3.15, 1.0], [10.74, 6.94, 7.73], [7.31, 3.83, 2.95], [4.7, 10.38, 8.96], [5.06, 5.76, 1.61], [7.54, 4.64, 8.77], [7.67, 0.05, 6.61], [6.57, 8.91, 4.5], [3.34, 7.9, 4.37], [7.08, 2.5, 5.62], [9.41, 3.24, 9.87], [4.27, 10.35, 5.02], [2.69, 10.81, 6.97], [3.91, 3.26, 6.22], [5.45, 9.42, 0.03], [4.07, 8.34, 7.02], [1.6, 10.16, 4.37], [0.99, 6.68, 11.22], [2.37, 5.86, 1.8], [4.51, 4.04, 3.3], [5.61, 6.18, 4.64], [9.65, 8.07, 1.85], [10.35, 7.92, 4.44], [1.87, 1.87, 5.63], [2.38, 7.33, 8.8], [1.07, 0.1, 9.17], [11.07, 4.19, 1.03], [3.34, 10.13, 2.43], [5.86, 10.92, 2.39], [8.83, 6.72, 9.54], [9.64, 10.89, 8.8], [7.61, 1.97, 8.19], [5.05, 7.99, 2.56], [1.49, 3.16, 7.89], [3.55, 1.71, 3.43], [0.32, 5.17, 9.45], [1.22, 3.35, 3.62], [8.54, 10.55, 1.14], [2.72, 5.12, 4.66], [5.39, 2.98, 9.25], [9.92, 2.48, 2.32], [3.14, 1.49, 8.34], [8.07, 6.73, 6.39], [9.55, 9.76, 6.15], [2.92, 4.45, 9.87], [9.5, 1.41, 5.37], [1.6, 0.68, 1.75], [5.39, 2.21, 1.43], [10.77, 10.29, 3.26], [0.17, 11.14, 6.36], [9.67, 3.98, 4.42], [3.75, 0.43, 0.05], [10.77, 1.73, 7.74], [6.97, 7.27, 0.39], [0.06, 10.04, 0.76], [6.27, 7.21, 8.4], [7.83, 1.17, 3.13], [4.82, 6.61, 10.3], [10.41, 0.84, 11.2], [6.64, 4.4, 11.24], [10.83, 5.92, 2.92], [6.47, 0.66, 10.66], [1.28, 8.29, 2.18], [1.13, 8.55, 6.22], [4.28, 5.41, 7.65], [0.49, 2.86, 10.46], [8.28, 6.63, 3.47], [8.09, 2.32, 0.31]], "Si": [[9.81, 7.11, 3.15], [1.93, 7.27, 1.12], [6.87, 1.43, 6.83]], "Ta": [[4.41, 7.04, 8.39], [11.02, 10.68, 10.06], [0.64, 7.12, 9.25], [7.1, 7.17, 4.82], [1.39, 1.17, 7.23], [10.09, 2.58, 0.31], [5.88, 4.0, 1.84], [7.19, 3.02, 9.78], [2.93, 9.09, 5.72], [11.16, 9.47, 5.18], [1.47, 10.22, 2.43], [9.08, 6.03, 7.83], [10.95, 4.01, 3.02], [3.32, 1.55, 1.57], [5.14, 7.66, 0.65], [9.55, 0.2, 6.93], [3.05, 3.23, 4.6], [5.01, 9.71, 3.44], [8.42, 2.5, 4.26], [11.07, 3.44, 8.71]]}}, "density": {"method": "The volume that VASP's r²SCAN+rVV10 gave after the learned potential's quench.", "known_error": "It was 4% from the measured density (root mean square) in 45 oxide glasses and dense films.", "g_per_cm3": 6.84}, "thermal_conductivity": {"method": "Calculated by the harmonic theory of Allen and Feldman, in r²SCAN+rVV10 without spin, by our plane-wave PAW DFT code. That relaxed the cell's atoms again at its volume, to 0.003 eV/Å, and found its force constants by perturbation theory, at 500 eV and Γ. They were interpolated to 4×4×4 wavevectors, with the long-ranged forces of the Born charges. A mode's diffusivity sums its couplings to the others by the heat flux, and we gave that sum's delta function a Gaussian's standard deviation of 1.1 meV, which is four spacings of the lower half of the modes. The modes have Bose–Einstein statistics, and the structure is frozen at every temperature. Anharmonicity, the long free paths of sound waves, any electrons' heat and a film's interfaces are left out.", "known_error": "It usually reads low, and it failed its check on films. For about 55 bulk oxide glasses at room temperature, it gave a median 0.8 of the measured value, and 0.65 to 1.1 for eight in ten. About a quarter of those were measured as diffusivities, which we multiplied by our own heat capacities. For 19 oxide and nitride films the median was 0.8 too, but that range was 0.5 to 1.6, and it predicted the changes between one laboratory's films no better than assuming none. In–Zn and In–Ga–Zn oxides read 0.45 to 0.75, and no oxide of Hf or Zr could be checked. Other temperatures are nearly unchecked, and the cold values can be much lower still, as Si₃N₄'s was at 100 K.", "cautions": ["Some of these results are doubtful; see the notes after them."], "at_300_k_w_per_m_k": 0.611, "along_x_y_and_z_at_300_k_w_per_m_k": [0.592, 0.609, 0.631], "by_temperature_w_per_m_k": {"100 K": 0.329, "150 K": 0.434, "200 K": 0.51, "250 K": 0.567, "300 K": 0.611, "400 K": 0.67, "500 K": 0.705, "600 K": 0.727}, "notes_on_the_results": {"cautions": ["In this cell, some interpolated modes away from Γ are imaginary, and are left out."]}}, "dielectric_response": {"method": "Perturbation theory in r²SCAN+rVV10 by our DFT code, on a shifted 2×2×2 mesh, with the ions' part from the harmonic modes at Γ. One soft mode can dominate that part in a cell.", "known_error": "These weren't themselves checked against measurements. In 356 oxide cells both constants were a median 2% above those of a method in VASP, whose static constant erred by about 25% against measured oxides. That one was 1.6 to 1.8 times too high for five of nine films with much La or Zr, and only 0.4 to 0.6 of the four highest measured constants, those of Nb₂O₅, SrTa₂O₆, LaLuO₃ and a bismuth borate.", "electronic_dielectric_constant": 3.81, "static_dielectric_constant": 13.9, "mean_born_charges_e": {"Ge": 3.68, "Hf": 5.24, "O": -2.28, "Si": 3.81, "Ta": 5.78}}, "run_times": ["r²SCAN+rVV10 relaxation, perturbation theory with a field and Allen–Feldman sums in our DFT code (103 atoms): 760 s on 16 vCPUs (AMD EPYC)."]}